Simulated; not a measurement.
{"formula": "BaNpSe3", "space_group": "Pnma", "property": "Bader charges", "method": {"name": "r²SCAN+rVV10, with Bader's analysis of the density", "program": "our DFT code", "known_error": "In our tests on over 100 crystals, our DFT code's and VASP's mean charges of an element differed by 0.01 e in the median, and by about 0.3 e at most, in perchlorates, where our DFT code's match a calculation with all the electrons."}, "notes": ["Sites are numbered by element in the order of the structure's list, and are given only where an element's atoms differ by 0.05 e or more.", "A Bader charge is not an oxidation state: in a salt it's usually smaller, and in an alloy it also counts how the atoms share the space.", "Our own script averages the atoms' charges, and gives any maximum of the density on a bond between two like atoms of a non-metal or metalloid to those atoms.", "The values leave out spin–orbit coupling.", "The remaining notes are on the crystal's structure and ground state.", "A partly filled 5f shell has several states in r²SCAN, and a calculation can end in one that is up to 0.1 eV per atom above the lowest, with another gap and another ranking of the magnetic orders.", "The ground state's moments on neptunium are the spins alone, without the orbital moments that spin–orbit coupling brings. The real moments on neptunium, and their order, may be quite different, or they may vanish.", "r²SCAN puts the filled 5f levels of neptunium too high and the empty ones too low, so the real gap may be much wider than r²SCAN's.", "r²SCAN+rVV10 can choose the wrong magnetic order, or give one to a crystal that really has none."], "structure": {"cell": {"a": 8.99, "b": 4.321, "c": 15.275}, "sites": [["Ba", "4c", 0.0762, 0.25, 0.1777], ["Np", "4c", 0.3299, 0.25, 0.9427], ["Se", "4c", 0.1993, 0.25, 0.782], ["Se", "4c", 0.3377, 0.25, 0.5098], ["Se", "4c", 0.477, 0.25, 0.1079]], "relaxed_in": "r²SCAN+rVV10", "starting_structure": "a calculated one from the Alexandria database"}, "values": {"mean_charges_e": {"Ba": 1.46, "Np": 1.88, "Se": -1.12}, "charges_of_unlike_sites_e": {"Se1": -1.18, "Se2": -1.11, "Se3": -1.06}, "mean_basin_volumes_Å3": {"Ba": 27.0, "Np": 20.4, "Se": 33.7}}, "ground_state": {"method": "r²SCAN+rVV10", "program": "our DFT code", "energy_above_hull_meV_per_atom": 0, "magnetic_order": "antiferromagnetic", "kind_of_order_is_decided_in_this_method": false}, "run_times": {"this_property": ["Our DFT code, r²SCAN+rVV10 single point with Bader charges (40 atoms, 40 k-points, spin-polarised): 23 min on 32 vCPUs (Intel Xeon)."]}}